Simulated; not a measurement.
{"formula": "BaAg2GeS4", "space_group": "I222", "property": "Raman spectrum", "method": {"name": "harmonic modes at Γ, from force constants, Born charges and Raman tensors by perturbation theory in r²SCAN, with Placzek's formula for a powder's areas at 532 nm and 300 K, off resonance", "program": "The DFT code, with our own scripts for the modes, their symmetries and their areas", "known_error": "In our tests on 40 insulators, half of 110 measured Raman lines were met within 1.4%, and nine in ten within 7%; the line of largest area was the one that is measured strongest in 8 of 10 crystals (whose spectra we took from memory), and no efficiency was set against a measured one."}, "notes": ["Strongest means of largest area. Widths aren't calculated, and a narrow line may stand taller.", "Only a few kinds of bond are examined in naming a mode's motion, so it may also stretch others.", "Stability away from Γ wasn't calculated.", "The remaining notes are on the crystal's structure and ground state.", "r²SCAN puts Cu's and Ag's filled d levels too high, so such a compound's gap is typically 0.6 to 1.1 eV too narrow, and can close."], "caution": "Some of these results are doubtful; see the notes after them.", "structure": {"cell": {"a": 6.743, "b": 7.038, "c": 8.059}, "sites": [["Ag", "4i", 0, 0, 0.3063], ["Ba", "2b", 0.5, 0, 0], ["Ge", "2d", 0, 0.5, 0], ["S", "8k", 0.1896, 0.315, 0.1577]], "relaxed_in": "r²SCAN", "starting_structure": "a calculated one from the Open Quantum Materials Database"}, "values": {"lines_allowed_by_symmetry": 21, "strongest_line_cm-1": 357, "strongest_line_percent_of_area": 48, "strongest_line_efficiency_1e-9_per_cm_per_sr": 2100, "total_efficiency_1e-9_per_cm_per_sr": 4400, "lines": [{"frequency_cm-1": 48, "symmetry": "A", "area_percent_of_strongest": null, "kinetic_energy_and_motion": "Ag 100%"}, {"frequency_cm-1": 48, "symmetry": "B3", "area_percent_of_strongest": null, "kinetic_energy_and_motion": "Ag 62%, Ba 31%"}, {"frequency_cm-1": 55, "symmetry": "B1", "area_percent_of_strongest": 7, "kinetic_energy_and_motion": "Ag 59%, Ba 28%"}, {"frequency_cm-1": 55, "symmetry": "B2", "area_percent_of_strongest": 8, "kinetic_energy_and_motion": "Ag 58%, Ba 23%"}, {"frequency_cm-1": 58, "symmetry": "B3", "area_percent_of_strongest": 27, "kinetic_energy_and_motion": "Ag 53%, Ba 28%, S 15%"}, {"frequency_cm-1": 73, "symmetry": "B2", "area_percent_of_strongest": 4, "kinetic_energy_and_motion": "Ag 44%, Ba 27%, S 23%"}, {"frequency_cm-1": 103, "symmetry": "B2", "area_percent_of_strongest": "<1", "kinetic_energy_and_motion": "Ag 36%, Ge 30%, S 17%"}, {"frequency_cm-1": 111, "symmetry": "B1", "area_percent_of_strongest": "<1", "kinetic_energy_and_motion": "Ba 44%, Ge 27%, S 27%"}, {"frequency_cm-1": 135, "symmetry": "B3", "area_percent_of_strongest": "<1", "kinetic_energy_and_motion": "S 55%, Ge 22%"}, {"frequency_cm-1": 159, "symmetry": "B2", "area_percent_of_strongest": "<1", "kinetic_energy_and_motion": "S 85%"}, {"frequency_cm-1": 168, "symmetry": "B3", "area_percent_of_strongest": 3, "kinetic_energy_and_motion": "S 51%, Ge 28%, Ag 20%"}, {"frequency_cm-1": 183, "symmetry": "A", "area_percent_of_strongest": 1, "kinetic_energy_and_motion": "S 100%"}, {"frequency_cm-1": 209, "symmetry": "B1", "area_percent_of_strongest": "<1", "kinetic_energy_and_motion": "S 78%, Ge 19%"}, {"frequency_cm-1": 228, "symmetry": "B1", "area_percent_of_strongest": 7, "kinetic_energy_and_motion": "S 92%"}, {"frequency_cm-1": 233, "symmetry": "A", "area_percent_of_strongest": 30, "kinetic_energy_and_motion": "S 100%"}, {"frequency_cm-1": 258, "symmetry": "B3", "area_percent_of_strongest": 10, "kinetic_energy_and_motion": "S 78%, Ag 18%"}, {"frequency_cm-1": 264, "symmetry": "B2", "area_percent_of_strongest": 8, "kinetic_energy_and_motion": "S 69%, Ag 18%"}, {"frequency_cm-1": 357, "symmetry": "A", "area_percent_of_strongest": 100, "kinetic_energy_and_motion": "S 100%; stretches Ge–S"}, {"frequency_cm-1": 373, "symmetry": "B1", "area_percent_of_strongest": 1, "kinetic_energy_and_motion": "S 70%, Ge 30%; stretches Ge–S"}, {"frequency_cm-1": 382, "symmetry": "B3", "area_percent_of_strongest": 3, "kinetic_energy_and_motion": "S 72%, Ge 28%; stretches Ge–S"}, {"frequency_cm-1": 384, "symmetry": "B2", "area_percent_of_strongest": 1, "kinetic_energy_and_motion": "S 70%, Ge 29%; stretches Ge–S"}], "optical_modes_by_where_symmetry_allows_them": {"Raman": "4A", "Raman and infrared": "5B1 + 6B2 + 6B3"}, "mean_electronic_permittivity": 5.89}, "ground_state": {"method": "r²SCAN", "program": "dft", "energy_above_hull_meV_per_atom": 0, "magnetic_order": "none"}, "notes_on_the_results": {"notes": ["Its lines under 50 cm⁻¹ aren't counted among the strongest, in the shares or in the efficiencies. They lie close to the laser's own line, and their areas go nearly as the inverse square of an unsure frequency. As calculated, and in percent of the strongest line above 50 cm⁻¹, those areas are 35 at 48 and 25 at 48 cm⁻¹.", "In the vibration at 357 cm⁻¹, with the largest move of an atom taken as 0.1 Å, the first-order changes of length include +0.10 Å for Ge–S (2.22 Å long), −0.04 to −0.03 Å for Ag–S (2.48 to 2.83 Å long, and changing most at 2.83) and −0.06 to 0.00 Å for Ba–S (3.30 to 3.31 Å long).", "With a least direct gap of only 1.16 eV in r²SCAN, the Raman strengths are rough, and in our test a gap of 1.2 eV gave ZnO the wrong strongest line. They grow fast as a gap narrows, so any error in the gap shows in them, and a laser of 2.33 eV that is near the real gap, or above it, gives other strengths, by resonance.", "Polar modes are given at their transverse frequencies, with only the Raman area that is scattered within about 15 cm⁻¹ of those. Their longitudinal and oblique waves scatter at other frequencies, up to 404 cm⁻¹, and are left out of the lines, the total and the shares."]}, "run_times": {"this_property": ["r²SCAN DFPT Γ-point phonons, permittivity and Born charges with their ground state (8 atoms, 5×5×5 k-mesh, further k-points of its own for the field's response): 88 s on 16 vCPUs (Intel Xeon).", "r²SCAN DFPT Raman tensors and χ⁽²⁾ with their ground state (8 atoms, 4×4×4 k-mesh, 7×7×7 k-mesh for the density and further k-points of its own for the field's response): 96 s on 16 vCPUs (AMD EPYC).", "Together these used 49 vCPU-minutes."]}}